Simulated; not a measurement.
{"formula": "BaGe2O5", "space_group": "Cmce", "property": "point defect", "of": {"defect": "interstitial Ge"}, "method": {"name": "r²SCAN supercell at one k-point, searched from several starting structures in PBEsol, corrected for its size, and set against HSE06's band edges", "program": "VASP 6.6.1, with our DFT code for the band edges and the permittivity, and pydefect 0.10.1 for the correction", "known_error": "This sort of defect wasn't checked systematically, but donors' levels deeper than 0.1 eV were 0.4 eV from measured ones on average, and anion vacancies' 0.6 eV; formation energies were 0.5 eV off for Schottky and Frenkel pairs, nearly all in halides, and a like calculation of neutral oxygen vacancies was 0.8 eV off."}, "notes": ["Charges from +4 to 0 were calculated, in a supercell of 96 atoms whose images lie 9.7 Å apart. There, at one mean-value k-point, away from Γ, VASP relaxed 19 defect structures with PBEsol, and then, with r²SCAN, the best at each charge that the defect held. A relaxation stops, often at its first step in the second functional, once it is predicted to gain under 4 meV more in the first or 8 meV in the second, and that gain is counted. One that runs out of steps may have up to 50 meV left. The size correction (after Kumagai and Oba) uses a static permittivity of 11.1 to 14.9 by axis.", "Each charge's spin was chosen in PBEsol, at a k-point that splits degenerate levels, so a higher one may be the true one. Only its likeliest places were calculated, so a lower one may have been missed. Only the nearest neighbours are listed, so longer bonds may be left out.", "The remaining notes are on the crystal's structure and ground state.", "The measured crystal that matches it was made under high pressure, and may be only metastable at normal pressure.", "The gap in r²SCAN is typically 20 to 30% too narrow, by our tests."], "caution": "Some of these results are doubtful; see the notes after them.", "structure": {"cell": {"a": 5.546, "b": 9.874, "c": 14.359}, "sites": [["Ba", "8f", 0, 0.1629, 0.0806], ["Ge", "8f", 0, -0.0041, 0.359], ["Ge", "8f", 0, 0.1721, 0.8176], ["O", "8e", 0.25, 0.2536, 0.25], ["O", "8f", 0, -0.0055, 0.2386], ["O", "8f", 0, 0.1676, 0.3989], ["O", "16g", 0.2437, 0.0903, 0.9063]], "relaxed_in": "r²SCAN", "starting_structure": "a measured one from the Crystallography Open Database"}, "values": {"stable_charges": null, "transition_levels": null, "formation_energy_with_fermi_level_at_valence_band_top_eV": null, "formation_energy_with_fermi_level_in_mid_gap_eV": null}, "ground_state": {"method": "r²SCAN", "program": "our DFT code", "energy_above_hull_meV_per_atom": 29, "magnetic_order": "none"}, "notes_on_the_results": {"notes": ["The band edges are HSE06's, by our DFT code, 3.9 eV apart. Aligned by the mean electrostatic potential, HSE06's valence-band top lies 0.86 eV below r²SCAN's, and its conduction-band bottom 0.31 eV above r²SCAN's, whose gap is 2.74 eV with the supercell's settings. Unless it is said below, a deep level stays put while those edges move, so its depth changes by that edge's shift.", "The defect's levels aren't settled, since at a charge of 0 a run didn't finish or didn't settle.", "The study goes on without counting those runs of the defect, so none of the numbers below is settled. As the Fermi level rises through the gap, the defect's charge goes from +4 to +2, then 0. (+4/+2) lies 2.21 eV above the valence-band top and 1.70 eV below the conduction-band bottom. It takes more than one electron at once (negative U), and there the charge +3 lies 0.50 eV higher. (+2/0) lies 3.07 eV above the valence-band top and 0.84 eV below the conduction-band bottom. It takes more than one electron at once (negative U), and there the charge +1 lies 0.51 eV higher.", "At a charge of +2, it has 3 O at 1.82 to 2.03 Å, and one Ge atom has moved 1.6 Å away from it. At a charge of +4, it has 5 O at 1.79 to 1.92 Å, and one Ge atom has moved 1.5 Å away from it. At a charge of 0, it has 3 O at 1.74 to 1.92 Å, and one Ge atom has moved 1.2 Å away from it.", "Formation energy, not settled: 1.68 eV with the Fermi level in mid-gap (−6.13 eV at the valence-band top and 4.43 eV at the conduction-band bottom), under the conditions of growth that favour the defect most, with a chemical potential, counted from the element at 0 K, of 0.00 eV for Ge, in equilibrium with elemental Ge. Under the conditions that favour it least, it costs 3.42 eV more. Where the energy is below zero, the defect would form until it had moved the Fermi level. These energies put the crystal 29 meV per atom above its competing phases of other formulas, which is within the functional's error, so it is taken as level with them, which narrows the chemical potentials' range or fixes them.", "At a charge of +3 the defect can capture an electron from the conduction-band bottom, which frees 2.20 eV. Its luminescence isn't settled, since its levels aren't, so these numbers are only for information. The atoms then move, by 3.0 amu^½ Å in mass-weighted distance, and give 1.18 eV to phonons, so the emission peaks at 1.02 eV. Of that relaxation, 0.17 eV is the correction for the cell's size, mostly for the ions' polarisation beyond it. The motion and its forces are only those within the cell. By the forces that set off that motion, the phonons' mean energy is 54 meV, and so the Huang–Rhys factor is 22. That makes the band 0.60 eV wide at half its height in the cold, and 0.67 eV at 300 K. The two states' parabolas cross 0.22 eV up, which is the classical barrier to capture without light. Any error in HSE06's gap passes into these energies. This capture is at the level (+3/+2), 1.71 eV above the valence-band top and 2.20 eV below the conduction-band bottom. That isn't among the levels above, since the state at a charge of +3 misses being stable by 0.50 eV where it comes nearest. In that state, with one unpaired electron and 50% of the atoms' spin on one Ge and one O, it has 3 O at 1.77 to 1.92 Å, and one Ge atom has moved 1.5 Å away from it.", "At a charge of 0 at least one starting structure didn't settle, or rearranged the whole cell, and is left out. No run was made at a negative charge, since the search stops where PBEsol shows no level of the defect's own for more electrons, so such a state isn't ruled out."]}, "run_times": {"this_property": ["Our DFT code, r²SCAN single point (32 atoms, 32 k-points): 18 s on 4 vCPUs (AMD EPYC).", "Our DFT code, HSE06 single point (32 atoms, 32 k-points): 2.7 min on 16 vCPUs (AMD EPYC).", "Our DFT code, r²SCAN single point with band energies (32 atoms, 54 k-points, bands at 4 k-points): 33 s on 4 vCPUs (AMD EPYC).", "Our DFT code, r²SCAN DFPT Γ-point phonons, permittivity and Born charges with their ground state (32 atoms, 50 k-points, further k-points of its own for the field's response): 3.4 min on 16 vCPUs (AMD EPYC).", "pydefect, finite-size charge corrections, 21 runs: 2 to 4 s each on 4 vCPUs (AMD EPYC), summing to 49 s.", "Its runs, timed or not, include those on the perfect crystal, and any on an element, but not those behind its hull of competing phases."]}}